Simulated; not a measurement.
{"material": "amorphous La₅₁Al₃₄Zr₁₅ oxide", "nominal_atomic_percent": {"Al": 13.2, "La": 19.81, "O": 61.17, "Zr": 5.83}, "how_its_cells_were_made": "The learned potential PET-MAD-S 1.6 cooled 6 melts of about 101 atoms (starting temperature 3500 to 4100 K) at 76 to 89 K/ps, with its pressure corrected to DFT's, to 45% of their starting temperature, and then to 300 K in a few ps. VASP, in r²SCAN+rVV10 without spin, then relaxed each glass's atoms and volume at 0 K. Springs kept the hot anions from pairing. So fast a quench leaves more disorder than a real glass has, and the composition may really crystallise or unmix.", "cell": "Number 2 of 6. One cell's values scatter about the glass's.", "atoms_in_the_cell": {"Al": 13, "La": 21, "O": 63, "Zr": 6}, "structure": {"method": "A learned potential's quench, last relaxed in r²SCAN+rVV10 by our DFT code.", "cubic_cell_side_angstrom": 11.355, "positions_angstrom": {"Al": [[7.48, 3.06, 1.9], [9.13, 10.91, 10.34], [9.54, 11.28, 7.73], [0.22, 5.76, 7.0], [10.37, 3.59, 2.08], [1.42, 0.14, 7.34], [2.05, 6.15, 9.35], [4.9, 4.37, 2.33], [7.62, 10.18, 5.4], [9.4, 8.17, 6.61], [0.63, 1.31, 3.13], [4.71, 6.1, 7.52], [7.45, 6.08, 2.93]], "La": [[2.94, 7.0, 4.22], [5.34, 3.16, 5.09], [6.41, 7.38, 5.38], [6.29, 1.02, 7.77], [0.02, 10.03, 4.76], [3.46, 3.11, 8.94], [6.46, 5.4, 10.62], [0.21, 9.01, 9.33], [7.2, 8.56, 8.96], [8.58, 11.21, 2.44], [4.07, 9.78, 6.69], [3.59, 0.33, 3.85], [1.11, 8.85, 1.58], [3.73, 10.01, 10.37], [10.4, 5.5, 10.77], [0.68, 1.12, 10.96], [10.46, 6.22, 3.99], [8.44, 2.41, 10.18], [9.29, 2.27, 5.27], [2.05, 4.14, 1.54], [7.76, 4.81, 7.37]], "O": [[5.23, 9.9, 8.72], [2.19, 11.11, 5.75], [6.53, 9.4, 6.51], [8.26, 6.81, 10.89], [4.99, 0.68, 5.84], [7.78, 2.01, 3.23], [5.89, 3.21, 8.82], [10.98, 7.72, 0.08], [9.05, 9.24, 10.47], [4.42, 4.98, 0.77], [1.49, 1.56, 8.49], [3.46, 3.04, 6.46], [9.45, 1.89, 7.85], [10.58, 11.29, 9.42], [1.46, 11.13, 2.86], [4.24, 9.27, 4.05], [10.27, 3.86, 3.79], [0.16, 2.27, 1.72], [8.95, 3.58, 1.07], [8.48, 4.55, 9.58], [1.38, 10.29, 11.08], [3.9, 4.87, 3.67], [5.36, 7.44, 10.93], [6.66, 4.58, 2.39], [6.12, 6.4, 8.53], [10.16, 9.41, 2.18], [7.33, 9.39, 1.31], [10.2, 4.57, 7.04], [1.33, 4.32, 7.64], [1.19, 5.47, 5.33], [9.45, 9.37, 7.87], [10.88, 3.08, 10.06], [8.0, 0.03, 9.09], [10.83, 7.25, 6.25], [8.9, 6.6, 2.16], [9.22, 0.64, 0.32], [2.5, 7.72, 10.14], [5.56, 5.22, 6.23], [4.63, 0.97, 10.02], [4.81, 11.2, 1.56], [6.57, 2.54, 0.47], [0.49, 6.56, 8.63], [6.83, 10.25, 3.81], [8.37, 0.14, 6.25], [8.03, 5.85, 4.56], [11.14, 11.06, 6.89], [11.26, 5.01, 1.58], [4.66, 2.62, 2.48], [10.48, 0.71, 3.84], [6.11, 7.26, 2.95], [0.33, 2.3, 6.09], [7.2, 2.81, 6.23], [1.91, 2.38, 3.79], [8.99, 9.03, 5.1], [8.1, 7.16, 7.1], [0.93, 8.08, 3.87], [2.38, 6.59, 1.95], [2.84, 2.3, 0.15], [3.53, 5.51, 8.64], [2.2, 10.18, 8.3], [1.93, 5.15, 10.77], [4.1, 7.41, 6.48], [3.79, 8.74, 1.25]], "Zr": [[4.75, 1.58, 0.58], [5.56, 9.22, 2.35], [9.02, 8.21, 0.87], [3.6, 6.89, 0.32], [11.2, 2.92, 8.04], [1.77, 3.5, 5.55]]}}, "density": {"method": "The volume that VASP's r²SCAN+rVV10 gave after the learned potential's quench.", "known_error": "It was 4% from the measured density (root mean square) in 45 oxide glasses and dense films.", "g_per_cm3": 5.47}, "thermal_conductivity": {"method": "Calculated by the harmonic theory of Allen and Feldman, in r²SCAN+rVV10 without spin, by our plane-wave PAW DFT code. That relaxed the cell's atoms again at its volume, to 0.003 eV/Å, and found its force constants by perturbation theory, at 500 eV and Γ. They were interpolated to 4×4×4 wavevectors, with the long-ranged forces of the Born charges. A mode's diffusivity sums its couplings to the others by the heat flux, and we gave that sum's delta function a Gaussian's standard deviation of 0.98 meV, which is four spacings of the lower half of the modes. The modes have Bose–Einstein statistics, and the structure is frozen at every temperature. Anharmonicity, the long free paths of sound waves, any electrons' heat and a film's interfaces are left out.", "known_error": "It usually reads low, and it failed its check on films. For about 55 bulk oxide glasses at room temperature, it gave a median 0.8 of the measured value, and 0.65 to 1.1 for eight in ten. About a quarter of those were measured as diffusivities, which we multiplied by our own heat capacities. For 19 oxide and nitride films the median was 0.8 too, but that range was 0.5 to 1.6, and it predicted the changes between one laboratory's films no better than assuming none. In–Zn and In–Ga–Zn oxides read 0.45 to 0.75, and no oxide of Hf or Zr could be checked. Other temperatures are nearly unchecked, and the cold values can be much lower still, as Si₃N₄'s was at 100 K.", "at_300_k_w_per_m_k": 0.82, "along_x_y_and_z_at_300_k_w_per_m_k": [0.851, 0.831, 0.777], "by_temperature_w_per_m_k": {"100 K": 0.425, "150 K": 0.583, "200 K": 0.693, "250 K": 0.768, "300 K": 0.82, "400 K": 0.883, "500 K": 0.917, "600 K": 0.937}}, "dielectric_response": {"method": "Perturbation theory in r²SCAN+rVV10 by our DFT code, on a shifted 2×2×2 mesh, with the ions' part from the harmonic modes at Γ. One soft mode can dominate that part in a cell.", "known_error": "These weren't themselves checked against measurements. In 356 oxide cells both constants were a median 2% above those of a method in VASP, whose static constant erred by about 25% against measured oxides. That one was 1.6 to 1.8 times too high for five of nine films with much La or Zr, and only 0.4 to 0.6 of the four highest measured constants, those of Nb₂O₅, SrTa₂O₆, LaLuO₃ and a bismuth borate.", "electronic_dielectric_constant": 3.96, "static_dielectric_constant": 20.9, "mean_born_charges_e": {"Al": 2.72, "La": 4.1, "O": -2.38, "Zr": 4.76}}, "run_times": ["r²SCAN+rVV10 relaxation, perturbation theory with a field and Allen–Feldman sums in our DFT code (103 atoms): 616 s on 16 vCPUs (AMD EPYC)."]}